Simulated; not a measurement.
{"reaction": "[Ti(OH)₄(H₂O)₂] + C₄H₆O₅ ⇌ [Ti(C₄H₃O₅)(OH)(H₂O)₂] + 3 H₂O", "what": "Exchange of hydroxide, oxide or water for C₄H₆O₅, to give Ti(IV) with 1 × L-malate, at a net charge of 0", "ligand": {"name": "L-malate", "as_a_neutral_molecule": "C₄H₆O₅", "SMILES_without_its_movable_protons,_and_with_its_donors_numbered": "[O-:1][C@@H](CC([O-:4])=[O:5])C([O-:2])=[O:3]"}, "about": "An equilibrium in water at 25 °C and infinite dilution, of the sort that decides what wet etches, cleans and polishes dissolve and keep in solution. A complex here has one central atom, and is given in its lowest form found, with whatever number of bound waters that has. Ions and ligands are crossed to fill series, so many of these species would really precipitate, polymerise or react further, or form too slowly to be seen, and none of that is considered.", "series": ["Exchange of hydroxide, oxide or water for C₄H₆O₅, to give M(IV) with 1 × L-malate, at a net charge of 0", "Exchange of hydroxide, oxide or water for L, with a charge of 0, to give Ti(IV) with 1 × L, at a net charge of 0", "Exchange of hydroxide, oxide or water for C₄H₆O₅, to give Ti(IV) with n × L-malate, at a net charge of 0", "Exchange of hydroxide, oxide or water for C₄H₆O₅, to give Ti(IV) with 1 × L-malate, at a net charge of q"], "method": {"solvent": "There are two models of the water, both inside a continuum. The fuller one gives each solute 12 explicit outer waters, beyond any that are bound to its centre. The other has no outer waters. The continuum has no hydrogen bonds, and hydrates small or highly charged ions too weakly, so without outer waters a reaction that neutralises charge is often too favourable by many powers of ten.", "structures": "The learned potential OrbMol-v2, with a cheap continuum and corrections from DFT, searched the number of bound waters, the donors, the protons' places, the shape and the conformation. The lowest forms were then relaxed in B3LYP-D4 by PySCF, in C-PCM water with SMD's radii, with def2-SVP on H to F, def2-TZVP on heavier atoms (less the main groups' f functions), and diffuse functions on N, chalcogens and halogens. They were ranked by their free energy in ωB97M-V, the main method, less 8 kJ/mol for each bound water, which is our estimate of its gain from outer waters. The lowest was given outer waters, as were any close second and any likely form with one or two more bound waters, which may last only among outer ones. The lowest of those was then taken, by that method and the potential's vibrations, or by DFT's own where those were in doubt. It's used in every method. The model with no outer waters uses the form from which that cluster was begun, which needn't be its own lowest. Except under its clusters, a species is described below as it is with no outer waters.", "outer_waters": "The learned potential searched about 250 arrangements of the outer waters on that form, and B3LYP-D4 relaxed the whole of the likeliest cluster in which the solute keeps its protons and ligands. Its vibrations are from one-sided differences of DFT's forces, less the potential's estimate of their anharmonic error. A solute X has the chemical potential of X(H₂O)₁₂, less that of (H₂O)₁₂ at a twelfth of the liquid's concentration. One minimum so stands for the liquid's many arrangements. Bound waters may come off as it relaxes, which leaves more than 12 outer ones, and those further ones are subtracted at water's own chemical potential. The solute's conformation isn't searched again among the waters, so it may keep an inner hydrogen bond that they would really open. A free ligand, or an ion with only water's ligands, usually has the mean of two or three independent searches. Any CCSD(T) value with outer waters is ωB97M-V's, plus what CCSD(T) changes in the reaction without them, in which each proton is for this counted as H₃O⁺ less H₂O. There is none if a species has another form among the waters.", "free_energies": "All methods share the terms for nuclear motion: a rigid rotor with B3LYP-D4's unscaled harmonic vibrations, from differences of its forces, with Grimme's free-rotor entropy for modes under about 100 cm⁻¹. Small imaginary wavenumbers, which waters' nearly free turns often give, count as real. The terms include the spin's multiplicity and the symmetry number, which for a complex and its clusters is that of its donors on the nearest ideal polyhedron, halved if it's chiral and its ligand isn't. A linear complex has the whole molecule's, if that is larger. Other forms, conformers and orbital degeneracy aren't counted. Solutes are at 1 mol/L, and water is the pure liquid.", "stand_ins": "So it searched again, with a closed-shell element standing in for the centre, for the outer waters of [Ti(OH)₄(H₂O)₂], and for the outer waters of [Ti(C₄H₃O₅)(OH)(H₂O)₂]. DFT relaxed both results with the real element, and the second was taken if it was clearly lower or a new form.", "energies": "Final energies are single points by PySCF, in the def2-TZVPD basis with density fitting, in SMD's continuum of water at 25 °C, with SMD18's radii for Br and I and at least 2 Å for each metal. Elements past Kr have def2's scalar-relativistic core potentials, and there is no other relativity, no spin–orbit coupling and no counterpoise correction. The second continuum is C-PCM, with 1.2 times the van der Waals radii (1.32 Å for H, and at least 2.4 Å for metals) and no surface tensions. The values in a vacuum are on the same structures. There most ions with two or more negative charges don't bind their last electrons, which only the basis holds in. CCSD(T) is a composite estimate of its basis limit in a vacuum, with ωB97M-V's solvation energy added: Hartree–Fock in quadruple zeta, MP2's correlation extrapolated from triple and quadruple zeta (both by PySCF), and Psi4's DLPNO-CCSD(T) less its local MP2 in triple zeta, with its normal cut-offs, but for a tight one on pairs and looser ones on triples. The bases are jun-cc-pV(n+d)Z for H, B to F and Al to Cl, cc-pwCVnZ for the d block, and aug-cc-pwCVnZ less its highest diffuse shell for the heavier p block, with core potentials from Cu on. The d block's outer cores and the heavier p block's d shells are correlated, and other cores are frozen. On 14 small reactions of ours, the local approximation was 0.014 eV (0.6% of their mean size) from canonical CCSD(T) on average, and at most 0.04 eV (3%), and bound every complex a little too weakly. The local approximation can err more for a metal's oxo ions than for other species. On seven such reactions it was within 0.04 eV of canonical CCSD(T) for four, and off by 1.0, 2.2 and 2.3 powers of ten for the rest, the last being for HMnO₄'s pKa with no outer waters, which it puts at −2.0 against the canonical −4.3 (about 50% off).", "water": "With outer waters, a water molecule's chemical potential is the step from (H₂O)₁₂ to (H₂O)₁₃, by the means of about 16 searches of each. Without them, it's that of one molecule in the continuum, at 55.34 mol/L.", "properties": "Charges, spins and Wiberg's bond orders are of ωB97M-V's orbitals in SMD, in intrinsic atomic orbitals that are built on the free atoms' Hartree–Fock orbitals. The frontier levels are that calculation's too, where the lowest empty one is often a diffuse state, and the dipole is about the centre of mass.", "tests": "Of 464 species that were searched again with twice the starts, 13 came out over 14 kJ/mol lower with outer waters, which is 2.5 powers of ten in a constant, and 13 as much higher. The largest fall was 25 kJ/mol. Of 925 searches of outer waters on ions that had several, 1 ended over 25 kJ/mol above their middle one, or the lower of two. Such a stray is left out, but wouldn't be noticed in a complex with a ligand, which nearly always has only one. In 189 reactions with no outer waters, ωB97M-V/def2-QZVPPD was 2.9 kJ/mol from the main method on average (4.2% of their free energies' mean size). In 189 reactions with no outer waters, ωB97M-V by Psi4 was 0.9 kJ/mol from the main method on average (1.3% of their free energies' mean size).", "runs": "The runs below include those on rival forms, whose warnings needn't apply to the forms that are used."}, "results": [{"model": "with 12 outer waters", "equation": "[Ti(OH)₄(H₂O)₂] + C₄H₆O₅ ⇌ [Ti(C₄H₃O₅)(OH)(H₂O)₂] + 3 H₂O", "known_error": "We found too few measured constants of this sort to check it. As a rough guide, this is the check of our binding constants. Against 553 binding constants that were measured, or follow from measured constants, ωB97M-V's values with 12 outer waters were 2.5 powers of ten off on average (50% of their mean size), with a mean error of +1.8.", "scatter": "Independent searches of one solute's outer waters scatter by about 6 kJ/mol, which here is a standard deviation of about 1.4 in the value.", "log₁₀ K of exchange": {"ωB97M-V": 9.4, "PBE0-D3(BJ)": 12.0, "r²SCAN-D4": 9.4, "CCSD(T)": 13.0}, "agreement": "The 4 methods agree in sign, and span 3.6, or 38% of ωB97M-V's value. They share the structures and the model of the water, whose errors aren't in that spread."}, {"model": "with no outer waters", "equation": "[Ti(OH)₄(H₂O)₂] + C₄H₆O₅ ⇌ [Ti(C₄H₃O₅)(OH)(H₂O)₂] + 3 H₂O", "known_error": "We found too few measured constants of this sort to check it. As a rough guide, this is the check of our binding constants. Against 553 binding constants that were measured, or follow from measured constants, ωB97M-V's values with no outer waters were 9.3 powers of ten off on average (185% of their mean size), with a mean error of +9.3.", "log₁₀ K of exchange": {"ωB97M-V": 10.5, "PBE0-D3(BJ)": 11.8, "r²SCAN-D4": 11.0, "LC-ωPBE-D3(BJ)": 12.5, "CCSD(T)": 14.1}, "agreement": "The 5 methods agree in sign, and span 3.6, or 34% of ωB97M-V's value. They share the structures and the model of the water, whose errors aren't in that spread.", "in_another_continuum": {"ωB97M-V in C-PCM": 9.5}}], "free_energy's_parts_kJ_per_mol": {"ωB97M-V energy in a vacuum": 37.6, "ωB97M-V SMD solvation": -68.2, "B3LYP-D4 nuclear motion, with spin and symmetry": -29.4, "total with no outer waters": -60.0, "ωB97M-V change to the model with outer waters": 6.2, "total with 12 outer waters": -53.7}, "species": [{"species": "[Ti(OH)₄(H₂O)₂]", "spin": "singlet", "coordination_number": 6, "shape": "distorted octahedral", "opposite_each_other": ["H₂O and OH", "H₂O and OH", "OH and OH"], "bonds_to_the_centre": [{"donor": "OH", "B3LYP-D4_lengths_Å": [1.843, 1.851, 1.873, 1.9], "ωB97M-V_bond_orders": [0.96, 0.92, 0.86, 0.77]}, {"donor": "H₂O", "B3LYP-D4_lengths_Å": [2.32, 2.424], "ωB97M-V_bond_orders": [0.22, 0.17]}], "ωB97M-V_charges_e": {"Ti": 1.49, "OH, on average": -0.43, "H₂O, on average": 0.12}, "most_positive_proton": {"on": "O", "ωB97M-V_charge_e": 0.427, "B3LYP-D4_bond_length_Å": 0.97}, "ωB97M-V_levels_eV": {"highest filled": -10.737, "lowest empty": 0.595}, "ωB97M-V_dipole_D": 10.85, "ωB97M-V_SMD_solvation_energy_kJ_per_mol": -156.3, "CCSD_T1_diagnostic": 0.0224, "B3LYP-D4_zero_point_energy_kJ_per_mol": 260.5, "symmetry_number": 2, "searched": {"relaxations by the learned potential": 264, "constitutions ranked by DFT": 17, "forms that DFT began to relax": 7}, "other_forms": [{"form": "[Ti(OH)₄]", "spin": "singlet", "shape": "tetrahedral", "donors": {"OH": 4}, "free_energy_above_it_with_no_outer_waters_kJ_per_mol": {"ωB97M-V": -23.2, "PBE0-D3(BJ)": -31.7, "r²SCAN-D4": -17.3, "LC-ωPBE-D3(BJ)": -33.4}}, {"form": "[Ti(OH)₄(H₂O)]", "spin": "singlet", "shape": "trigonal bipyramidal", "donors": {"OH": 4, "H₂O": 1}, "free_energy_above_it_with_no_outer_waters_kJ_per_mol": {"ωB97M-V": -15.1, "PBE0-D3(BJ)": -18.9, "r²SCAN-D4": -11.7, "LC-ωPBE-D3(BJ)": -19.8}}], "forms_compared_with_outer_waters": {"about": "Each is from its own search, and as DFT left it. Their free energies are by ωB97M-V and the learned potential's vibrations, and are unsure by about 10 kJ/mol. ", "forms": [{"form": "[Ti(OH)₄(H₂O)₂]", "spin": "singlet", "shape": "octahedral", "donors": {"OH": 4, "H₂O": 2}, "free_energy_kJ_per_mol": 0}, {"form": "[Ti(OH)₄(H₂O)]", "spin": "singlet", "shape": "trigonal bipyramidal", "donors": {"OH": 4, "H₂O": 1}, "free_energy_kJ_per_mol": 0}, {"form": "[Ti(OH)₄]", "spin": "singlet", "shape": "tetrahedral", "donors": {"OH": 4}, "free_energy_kJ_per_mol": 4}]}, "its_clusters_with_outer_waters": [{"hydrogen_bonds_given_to_the_outer_waters": 8, "hydrogen_bonds_taken_from_them": 6, "ωB97M-V_charge_on_them_e": 0.03, "B3LYP-D4_bonds_to_the_centre_Å": {"OH": [1.845, 1.846, 1.859, 1.969], "H₂O": [2.232, 2.536]}, "ωB97M-V_chemical_potential_less_that_with_no_outer_waters_kJ_per_mol": 7.1}, {"hydrogen_bonds_given_to_the_outer_waters": 6, "hydrogen_bonds_taken_from_them": 6, "ωB97M-V_charge_on_them_e": 0.01, "B3LYP-D4_bonds_to_the_centre_Å": {"OH": [1.823, 1.834, 1.872, 1.958], "H₂O": [2.372, 2.415]}, "ωB97M-V_chemical_potential_less_that_with_no_outer_waters_kJ_per_mol": -1.8}]}, {"species": "C₄H₆O₅", "spin": "singlet", "the_ligands'_movable_protons_are_on": {"alcohol O": 1, "carboxyl O (like atom 4)": 1, "carboxyl O (like atom 2)": 1}, "most_positive_proton": {"on": "O", "ωB97M-V_charge_e": 0.433, "B3LYP-D4_bond_length_Å": 0.977}, "ωB97M-V_most_negative_donor's_charge_e": -0.63, "ωB97M-V_levels_eV": {"highest filled": -10.602, "lowest empty": 0.84}, "ωB97M-V_dipole_D": 5.03, "ωB97M-V_SMD_solvation_energy_kJ_per_mol": -75.2, "CCSD_T1_diagnostic": 0.0148, "B3LYP-D4_zero_point_energy_kJ_per_mol": 286.2, "symmetry_number": 1, "searched": {"relaxations by the learned potential": 220, "constitutions ranked by DFT": 2, "forms that DFT began to relax": 5}, "its_clusters_with_outer_waters": [{"hydrogen_bonds_given_to_the_outer_waters": 3, "hydrogen_bonds_taken_from_them": 4, "ωB97M-V_charge_on_them_e": 0.13, "ωB97M-V_chemical_potential_less_that_with_no_outer_waters_kJ_per_mol": -12.7}, {"hydrogen_bonds_given_to_the_outer_waters": 2, "hydrogen_bonds_taken_from_them": 4, "ωB97M-V_charge_on_them_e": 0.09, "ωB97M-V_chemical_potential_less_that_with_no_outer_waters_kJ_per_mol": -6.0}, {"hydrogen_bonds_given_to_the_outer_waters": 3, "hydrogen_bonds_taken_from_them": 6, "ωB97M-V_charge_on_them_e": 0.03, "ωB97M-V_chemical_potential_less_that_with_no_outer_waters_kJ_per_mol": -4.9}]}, {"species": "[Ti(C₄H₃O₅)(OH)(H₂O)₂]", "spin": "singlet", "coordination_number": 6, "shape": "distorted octahedral", "opposite_each_other": ["H₂O and alcohol O of C₄H₃O₅", "H₂O and carboxyl O (like atom 4) of C₄H₃O₅", "OH and carboxyl O (like atom 2) of C₄H₃O₅"], "bonds_to_the_centre": [{"donor": "alcohol O of C₄H₃O₅", "B3LYP-D4_lengths_Å": [1.825], "ωB97M-V_bond_orders": [1.01]}, {"donor": "carboxyl O (like atom 4) of C₄H₃O₅", "B3LYP-D4_lengths_Å": [1.937], "ωB97M-V_bond_orders": [0.63]}, {"donor": "carboxyl O (like atom 2) of C₄H₃O₅", "B3LYP-D4_lengths_Å": [2.06], "ωB97M-V_bond_orders": [0.43]}, {"donor": "OH", "B3LYP-D4_lengths_Å": [1.799], "ωB97M-V_bond_orders": [1.1]}, {"donor": "H₂O", "B3LYP-D4_lengths_Å": [2.13, 2.155], "ωB97M-V_bond_orders": [0.34, 0.3]}], "ωB97M-V_charges_e": {"Ti": 1.49, "C₄H₃O₅": -1.6, "OH": -0.29, "H₂O, on average": 0.2}, "most_positive_proton": {"on": "O", "ωB97M-V_charge_e": 0.445, "B3LYP-D4_bond_length_Å": 0.971}, "ωB97M-V_levels_eV": {"highest filled": -10.053, "lowest empty": -0.007}, "ωB97M-V_dipole_D": 16.94, "ωB97M-V_SMD_solvation_energy_kJ_per_mol": -207.3, "CCSD_T1_diagnostic": 0.0234, "B3LYP-D4_zero_point_energy_kJ_per_mol": 363.9, "symmetry_number": 1, "searched": {"relaxations by the learned potential": 264, "constitutions ranked by DFT": 32, "forms that DFT began to relax": 9}, "other_forms": [{"form": "[Ti(C₄H₅O₅)(OH)₃]", "spin": "singlet", "shape": "octahedral", "donors": {"alcohol OH of C₄H₅O₅": 1, "carboxyl O (like atom 4) of C₄H₅O₅": 1, "carboxyl O (like atom 2) of C₄H₅O₅": 1, "OH": 3}, "the_ligands'_movable_protons_are_on": {"alcohol O, bound to the centre": 1, "carboxyl O (like atom 4)": 1}, "free_energy_above_it_with_no_outer_waters_kJ_per_mol": {"ωB97M-V": 9.7, "PBE0-D3(BJ)": 13.1, "r²SCAN-D4": 15.1, "LC-ωPBE-D3(BJ)": 10.8}}, {"form": "[Ti(C₄H₄O₅)(OH)₂(H₂O)]", "spin": "singlet", "shape": "trigonal bipyramidal", "donors": {"alcohol O of C₄H₄O₅": 1, "carboxyl O (like atom 2) of C₄H₄O₅": 1, "OH": 2, "H₂O": 1}, "the_ligands'_movable_protons_are_on": {"carboxyl O (like atom 4)": 1}, "free_energy_above_it_with_no_outer_waters_kJ_per_mol": {"ωB97M-V": 11.4, "PBE0-D3(BJ)": 9.7, "r²SCAN-D4": 13.4, "LC-ωPBE-D3(BJ)": 11.8}}], "B3LYP-D4_harmonic_wavenumbers_cm⁻¹": "35 61 82 115 126 145 151 172 191 210 231 246 263 277 300 322 332 360 370 383 404 429 446 515 547 598 605 616 649 702 711 726 839 876 914 970 1018 1078 1199 1257 1285 1307 1349 1354 1383 1560 1576 1670 1687 3066 3094 3127 3735 3738 3805 3812 3820", "B3LYP-D4_atoms_Å": "Ti 0.000 0.000 0.000; O 0.113 0.446 1.767; C 0.259 -0.672 2.626; C -1.113 -1.323 2.851; C -1.907 -1.648 1.591; O -1.491 -1.152 0.448; O -2.922 -2.336 1.654; C 1.230 -1.649 1.935; O 1.311 -1.447 0.655; O 1.820 -2.535 2.550; H 0.678 -0.356 3.593; H -1.011 -2.245 3.441; H -1.737 -0.633 3.443; O -0.714 1.483 -0.726; O -0.027 -1.149 -1.824; O 1.862 0.763 -0.698; H -0.447 2.225 -1.291; H -0.052 -2.117 -1.741; H 0.658 -0.950 -2.484; H 1.905 1.310 -1.499; H 2.632 0.170 -0.708", "forms_compared_with_outer_waters": {"about": "Each is from its own search, and as DFT left it. Their free energies are by ωB97M-V and the learned potential's vibrations, and are unsure by about 10 kJ/mol. ", "forms": [{"form": "[Ti(C₄H₃O₅)(OH)(H₂O)₂]", "spin": "singlet", "shape": "octahedral", "donors": {"alcohol O of C₄H₃O₅": 1, "carboxyl O (like atom 4) of C₄H₃O₅": 1, "carboxyl O (like atom 2) of C₄H₃O₅": 1, "OH": 1, "H₂O": 2}, "free_energy_kJ_per_mol": 0}, {"form": "[Ti(C₄H₅O₅)(OH)₃]", "spin": "singlet", "shape": "octahedral", "donors": {"alcohol OH of C₄H₅O₅": 1, "carboxyl O (like atom 4) of C₄H₅O₅": 1, "carboxyl O (like atom 2) of C₄H₅O₅": 1, "OH": 3}, "the_ligands'_movable_protons_are_on": {"alcohol O, bound to the centre": 1, "carboxyl O (like atom 4)": 1}, "free_energy_kJ_per_mol": 11}]}, "its_clusters_with_outer_waters": [{"hydrogen_bonds_given_to_the_outer_waters": 4, "hydrogen_bonds_taken_from_them": 5, "ωB97M-V_charge_on_them_e": 0.12, "B3LYP-D4_bonds_to_the_centre_Å": {"alcohol O of C₄H₃O₅": [1.835], "carboxyl O (like atom 4) of C₄H₃O₅": [1.983], "carboxyl O (like atom 2) of C₄H₃O₅": [2.131], "OH": [1.773], "H₂O": [2.084, 2.106]}, "ωB97M-V_chemical_potential_less_that_with_no_outer_waters_kJ_per_mol": -26.1}], "the_first_cluster's_B3LYP-D4_atoms_Å": "Ti 0.000 0.000 0.000; O -0.600 0.325 1.704; C -0.404 -0.736 2.619; C -1.510 -1.788 2.440; C -1.653 -2.307 1.019; O -1.107 -1.644 0.055; O -2.300 -3.344 0.792; C 0.974 -1.360 2.328; O 1.445 -1.035 1.176; O 1.512 -2.147 3.117; H -0.425 -0.357 3.653; H -1.348 -2.641 3.114; H -2.478 -1.337 2.715; O -0.934 1.081 -1.050; O 0.904 -1.105 -1.548; O 1.573 1.366 -0.061; H -0.728 1.512 -1.945; H 1.069 -2.070 -1.325; H 1.758 -0.777 -1.948; H 1.864 1.762 -0.937; H 2.378 1.104 0.413; O -0.754 0.169 -5.191; H -0.931 -0.593 -4.590; H 0.012 -0.101 -5.721; O -0.251 2.144 -3.335; H 0.717 2.181 -3.171; H -0.380 1.460 -4.036; O 2.376 -4.245 1.442; H 2.145 -3.526 2.071; H 1.880 -4.037 0.615; O 4.929 -3.646 0.628; H 4.035 -3.942 0.934; H 5.114 -4.177 -0.161; O 2.386 2.135 -2.442; H 2.882 1.289 -2.574; H 3.032 2.853 -2.527; O -3.823 -4.512 2.801; H -4.427 -5.114 2.342; H -3.279 -4.111 2.086; O 3.338 -0.380 -2.365; H 3.760 -0.931 -3.041; H 3.721 -0.659 -1.483; O 1.219 -3.687 -1.016; H 1.811 -4.114 -1.654; H 0.303 -4.002 -1.253; O 4.035 -1.068 0.122; H 3.148 -1.124 0.542; H 4.423 -1.966 0.245; O -1.261 -1.770 -3.252; H -0.516 -1.478 -2.683; H -2.044 -1.364 -2.847; O -1.342 -4.256 -1.711; H -1.418 -3.485 -2.311; H -1.788 -3.966 -0.884; O 1.596 -6.710 2.413; H 2.366 -7.287 2.299; H 1.888 -5.833 2.065"}], "run_times": ["a search by a learned potential (OrbMol-v2, with a cheap continuum), with single points by B3LYP-D4 in C-PCM water in PySCF, 2 runs (3 to 18 atoms): 18 to 147 s each on 8 vCPUs (AMD EPYC).", "relaxation of the likeliest forms by B3LYP-D4 in C-PCM water, in PySCF, 3 runs (15 atoms): 50 to 253 s each on 8 vCPUs (AMD EPYC, Intel Xeon).", "a search by a learned potential (OrbMol-v2, with a cheap continuum), with single points and forces by B3LYP-D4 in C-PCM water in PySCF (18 atoms): 146 s on 8 vCPUs (Intel Xeon).", "relaxation of the likeliest forms by B3LYP-D4 in C-PCM water, in PySCF (3 atoms): 17 s on 4 vCPUs (AMD EPYC).", "vibrations by B3LYP-D4 in C-PCM water, in PySCF, 3 runs (3 to 12 atoms): 5 to 366 s each on 4 vCPUs (AMD EPYC).", "def2-TZVPD single points in PySCF, in four functionals in SMD water, and in ωB97M-V also in C-PCM and a vacuum, 13 runs (3 to 21 atoms): 11 to 1,165 s each on 4 vCPUs (AMD EPYC, Intel Xeon).", "vibrations by B3LYP-D4 in C-PCM water, in PySCF, 5 runs (15 to 21 atoms): 137 to 666 s each on 16 vCPUs (AMD EPYC, Intel Xeon).", "a search for forms with more bound waters by a learned potential (OrbMol-v2, with a cheap continuum), with single points by B3LYP-D4 in C-PCM water in PySCF, 2 runs (18 to 24 atoms): 65 to 66 s each on 8 vCPUs (AMD EPYC, Intel Xeon).", "a search of outer waters by a learned potential (OrbMol-v2, with a cheap continuum), 13 runs (45 to 57 atoms): 400 to 1,589 s each on 32 vCPUs (AMD EPYC, Intel Xeon).", "relaxation with outer waters by B3LYP-D4 in C-PCM water, in PySCF, 23 runs (45 to 57 atoms): 397 to 1,797 s each on 16 vCPUs (AMD EPYC, Intel Xeon).", "a search of outer waters by a learned potential (OrbMol-v2, with a cheap continuum), with a closed-shell stand-in for the centre, 10 runs (45 to 57 atoms): 612 to 1,769 s each on 32 vCPUs (AMD EPYC, Intel Xeon).", "def2-TZVPD single points in PySCF, in three functionals in SMD water, 11 runs (45 to 51 atoms): 791 to 1,201 s each on 16 vCPUs (AMD EPYC, Intel Xeon).", "vibrations with outer waters by B3LYP-D4 in C-PCM water, in PySCF, 13 runs (51 to 57 atoms): 1,261 to 2,479 s each on 32 vCPUs (AMD EPYC, Intel Xeon).", "a search by a learned potential (OrbMol-v2, with a cheap continuum), with single points by B3LYP-D4 in C-PCM water in PySCF (15 atoms): 135 s on 16 vCPUs (AMD EPYC).", "a search by a learned potential (OrbMol-v2, with a cheap continuum), with single points and forces by B3LYP-D4 in C-PCM water in PySCF (30 atoms): 903 s on 16 vCPUs (Intel Xeon).", "relaxation of the likeliest forms by B3LYP-D4 in C-PCM water, in PySCF (27 atoms): 958 s on 16 vCPUs (AMD EPYC).", "def2-TZVPD single points in PySCF, in four functionals in SMD water, and in ωB97M-V also in C-PCM and a vacuum (24 atoms): 668 s on 8 vCPUs (AMD EPYC).", "def2-TZVPD single points in PySCF, in three functionals in SMD water, 2 runs (57 atoms): 1,193 to 1,209 s each on 32 vCPUs (AMD EPYC, Intel Xeon)."]}